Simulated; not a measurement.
{"formula": "Ra2OsH6", "space_group": "Fm-3m", "property": "relaxed structure and formation energy", "method": {"name": "r²SCAN", "program": "dft", "known_error": "On compounds other than oxides and halides in our tests, it missed measured formation enthalpies by 0.06 eV per atom and volumes by 1.6% on average."}, "notes": ["A learned potential took the relaxation's first steps, and DFT finished it. No distortion of lower symmetry was looked for, except any that an order of spins or orbitals brings, so the crystal may be unstable against one.", "The values with spin–orbit coupling rest on a further run, with no atom moved. All the others leave it out.", "The hull is built from a list of measured and predicted phases of these elements, in the same method. Most of those were relaxed by a learned potential and then loosely by DFT, which in a few left the potential's cell as it was.", "In our tests the cohesive energies of 22 transition metals missed by 0.4 eV per atom on average, and a compound carries its elements' errors in proportion.", "The formation energy leaves out zero-point energy, which matters with so much hydrogen.", "The formation energy is relative to bcc Ra, hcp Os and H₂ molecules.", "Our list of phases has no other structure of this formula, so none was compared.", "Nearly all the compounds of Ra from which the hull is built are copies of like elements' compounds, so a missing competing phase is likelier than usual.", "Radium has no stable isotope, so this crystal is radioactive.", "The gap in r²SCAN is typically 20 to 30% too narrow, by our tests."], "values": {"formation_energy_eV_per_atom": -0.574, "energy_above_hull_meV_per_atom": 0, "cohesive_energy_eV_per_atom": 3.36, "band_gap_eV": 2.11, "gap_is_direct": false, "least_direct_gap_eV": 2.42, "density_g_per_cm3": 7.58, "volume_Å3_per_atom": 15.77, "magnetic_order": "none", "formation_energy_with_spin_orbit_eV_per_atom": -0.576, "band_gap_with_spin_orbit_eV": 2.02, "least_direct_gap_with_spin_orbit_eV": 2.23, "dimensions_of_bonding": 3, "is_polar": false, "nearest_neighbours_Å": {"Os–H": 1.73, "Ra–H": 2.95}, "neighbours": {"Ra": "12 H at 2.95 Å [distorted RaH₁₂ cuboctahedron]", "Os": "6 H at 1.73 Å [OsH₆ octahedron]", "H": "1 Os at 1.73 Å and 4 Ra at 2.95 Å"}, "shortest_distances_of_other_pairs_Å": {"Ra–Os": 3.59}, "lowest_mixture_of_other_formulas": [{"formula": "RaH2", "space_group": "Pnma", "share_of_atoms": 0.571, "formation_energy_eV_per_atom": -0.536, "structure_is_by_analogy": true}, {"formula": "RaOsH9", "space_group": "P6_3/mmc", "share_of_atoms": 0.349, "formation_energy_eV_per_atom": -0.173, "structure_is_by_analogy": true}, {"formula": "Os", "share_of_atoms": 0.079}], "energy_above_that_mixture_meV_per_atom": -207}, "structure": {"cell": {"a": 8.281}, "sites": [["Ra", "8c", 0.25, 0.25, 0.25], ["Os", "4a", 0, 0, 0], ["H", "24e", 0.2095, 0, 0]], "relaxed_in": "r²SCAN", "before_relaxation": {"source": "a guess, made by putting other elements into another crystal's structure, with its cell estimated from like compounds, by learned potentials and a fit to DFT's volumes", "space_group": "Fm-3m", "cell": {"a": 8.318}, "sites": [["Ra", "8c", 0.25, 0.25, 0.25], ["Os", "4a", 0, 0, 0], ["H", "24e", 0.2084, 0, 0]]}}, "notes_on_the_results": {"notes": ["Through its 12 H, Ra shares faces with 6 Ra and 4 Os, and corners with 12 Ra. Through its 6 H, Os shares faces with 8 Ra.", "The relaxed crystal is itself among the listed phases, one built by analogy with a form of Ba₂OsH₆.", "No moments survive from a start with parallel spins.", "The band gap is indirect, from Γ to W. The least direct gap lies at W."]}, "run_times": {"relaxation_and_ground_state": ["The learned potential PET-MAD, first guess at the structure, which DFT may not use (9 atoms): 11 s on 4 vCPUs (Intel Xeon).", "r²SCAN single point, 3 runs (9 atoms): from 3 s (4×4×4 k-mesh) to 9 s (4×4×4 k-mesh, spin-polarised) on 4 vCPUs (Intel Xeon), summing to 16 s.", "r²SCAN relaxation (9 atoms, 4×4×4 k-mesh, 4 steps): 8 s on 4 vCPUs (Intel Xeon).", "r²SCAN single point with band energies, 2 runs (9 atoms, 4×4×4 k-mesh): 3 s (bands at 13 k-points) and 4 s (bands at 33 k-points) on 4 vCPUs (Intel Xeon).", "r²SCAN+SOC single point with band energies (9 atoms, 4×4×4 k-mesh, bands at 10 k-points): 17 s on 4 vCPUs (Intel Xeon).", "Together these used 3.9 vCPU-minutes."]}}